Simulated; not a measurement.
{"series": "Wet etching by H₂O₂, as an oxidant, with 3 further water molecules: MH₃–M′H₃", "what_changes": "the elements M and M′", "about": "These values are gathered from the members' own records, and the series may have further members that aren't given here. A pair of members is compared in the methods that have both. The methods disagree on it if two put it in opposite orders, each by more than any stated margin, and it's otherwise too close to tell if one is within that margin. Signs are counted likewise. A percentage is null where the mean size is within the margin. Agreement between methods doesn't show that they're right.", "quantities": [{"quantity": "the free-energy barrier at 25 °C, in kJ/mol, as the largest rise from the separate reactants, their complex or an intermediate", "methods_and_checks": ["Each cluster is a free molecule, whose name gives the bond that breaks after a dash, or as atoms 1 and 2 of its SMILES, and one step's rate isn't a film's etch rate. The functionals' values are def2-TZVPD single points by PySCF 2.15.1, in SMD water unless another continuum is named, on B3LYP-D4's structures, which a learned potential proposed, and with B3LYP-D4's vibrations. Any CCSD(T) is Psi4 1.11's DLPNO, with MP2's correction to the basis limit and ωB97M-V's solvation. The separate reactants are the cluster alone, and the etchant with its waters, each at 1 mol/L but for water, which is pure. Every method's barrier is along the path whose top is the lowest found by ωB97M-V, though it may start from a minimum beside that path, and every method's highest free energy is on that same path, which needn't be the lowest by the other methods. These calculations missed their check against measurements. ωB97M-V's barriers are 13 kJ/mol (17%) off on average for molecules in water, and order 49 of 53 clearly different pairs rightly, but its differences are about as far off as the measured ones are large. Against films' etch rates it's 27 kJ/mol (30%) off for Si, Ge and their compounds, and 44 (54%) too low for metals' oxides. It orders only 24 of 35 clear pairs of films rightly, and wrongly makes nitride faster than silica in dilute HF, and Ge slower than Si in H₂O₂.", "In our oxidations by peroxides, ωB97M-V is on average 14 kJ/mol (about 12% of the barrier) above CCSD(T) at 100 highest saddles whose O–O is over 1.7 Å, by up to 49, but on average level with it at 292 shorter ones. So a barrier with a long O–O is probably too high, and its choice between two mechanisms with unlike O–O lengths is unreliable.", "The products' complex is the lowest oxidised form that was found, which may lie further steps beyond the last saddle."], "members": [{"member": "SiH₃–SiH₃", "note": "Oxidation in several steps.", "ωB97M-V": 137.9, "PBE0-D3(BJ)": 122.2, "r²SCAN-D4": 89.6, "LC-ωPBE-D3(BJ)": 157.5, "CCSD(T)": 143.1, "ωB97M-V in C-PCM": 144.6}, {"member": "GeH₃–SiH₃", "note": "Oxidation in several steps.", "ωB97M-V": 137.8, "PBE0-D3(BJ)": 121.7, "r²SCAN-D4": 89.3, "LC-ωPBE-D3(BJ)": 157.1, "CCSD(T)": 142.2, "ωB97M-V in C-PCM": 141.8}, {"member": "GeH₃–GeH₃", "note": "Oxidation in one step. Its record lists a doubt.", "ωB97M-V": 171.6, "PBE0-D3(BJ)": 162.3, "LC-ωPBE-D3(BJ)": 195.5, "ωB97M-V in C-PCM": 174.0}, {"member": "SiH₃–SnH₃", "note": "Oxidation in several steps.", "ωB97M-V": 120.3, "PBE0-D3(BJ)": 109.0, "r²SCAN-D4": 88.0, "CCSD(T)": 121.4, "ωB97M-V in C-PCM": 121.7}, {"member": "GeH₃–SnH₃", "note": "Oxidation in one step.", "ωB97M-V": 157.9, "PBE0-D3(BJ)": 148.1, "r²SCAN-D4": 119.5, "LC-ωPBE-D3(BJ)": 180.2, "ωB97M-V in C-PCM": 159.0}]}, {"quantity": "the path's highest free energy above the separate reactants at 25 °C, in kJ/mol", "methods_and_checks": ["Each cluster is a free molecule, whose name gives the bond that breaks after a dash, or as atoms 1 and 2 of its SMILES, and one step's rate isn't a film's etch rate. The functionals' values are def2-TZVPD single points by PySCF 2.15.1, in SMD water unless another continuum is named, on B3LYP-D4's structures, which a learned potential proposed, and with B3LYP-D4's vibrations. Any CCSD(T) is Psi4 1.11's DLPNO, with MP2's correction to the basis limit and ωB97M-V's solvation. The separate reactants are the cluster alone, and the etchant with its waters, each at 1 mol/L but for water, which is pure. Every method's barrier is along the path whose top is the lowest found by ωB97M-V, though it may start from a minimum beside that path, and every method's highest free energy is on that same path, which needn't be the lowest by the other methods. These calculations missed their check against measurements. ωB97M-V's barriers are 13 kJ/mol (17%) off on average for molecules in water, and order 49 of 53 clearly different pairs rightly, but its differences are about as far off as the measured ones are large. Against films' etch rates it's 27 kJ/mol (30%) off for Si, Ge and their compounds, and 44 (54%) too low for metals' oxides. It orders only 24 of 35 clear pairs of films rightly, and wrongly makes nitride faster than silica in dilute HF, and Ge slower than Si in H₂O₂.", "In our oxidations by peroxides, ωB97M-V is on average 14 kJ/mol (about 12% of the barrier) above CCSD(T) at 100 highest saddles whose O–O is over 1.7 Å, by up to 49, but on average level with it at 292 shorter ones. So a barrier with a long O–O is probably too high, and its choice between two mechanisms with unlike O–O lengths is unreliable.", "The products' complex is the lowest oxidised form that was found, which may lie further steps beyond the last saddle."], "members": [{"member": "SiH₃–SiH₃", "ωB97M-V": 137.9, "PBE0-D3(BJ)": 122.2, "r²SCAN-D4": 89.6, "LC-ωPBE-D3(BJ)": 157.5, "CCSD(T)": 143.1, "ωB97M-V in C-PCM": 144.6}, {"member": "GeH₃–SiH₃", "ωB97M-V": 137.8, "PBE0-D3(BJ)": 121.7, "r²SCAN-D4": 89.3, "LC-ωPBE-D3(BJ)": 157.1, "CCSD(T)": 142.2, "ωB97M-V in C-PCM": 141.8}, {"member": "GeH₃–GeH₃", "ωB97M-V": 171.6, "PBE0-D3(BJ)": 162.3, "LC-ωPBE-D3(BJ)": 195.5, "ωB97M-V in C-PCM": 174.0}, {"member": "SiH₃–SnH₃", "ωB97M-V": 120.3, "PBE0-D3(BJ)": 109.0, "r²SCAN-D4": 88.0, "CCSD(T)": 121.4, "ωB97M-V in C-PCM": 121.7}, {"member": "GeH₃–SnH₃", "ωB97M-V": 157.9, "PBE0-D3(BJ)": 148.1, "r²SCAN-D4": 119.5, "LC-ωPBE-D3(BJ)": 180.2, "ωB97M-V in C-PCM": 159.0}]}, {"quantity": "the free energy of the whole reaction with the neutral reagent, between separate molecules with no explicit water at 25 °C, in kJ/mol", "methods_and_checks": ["Each cluster is a free molecule, whose name gives the bond that breaks after a dash, or as atoms 1 and 2 of its SMILES, and one step's rate isn't a film's etch rate. The functionals' values are def2-TZVPD single points by PySCF 2.15.1, in SMD water unless another continuum is named, on B3LYP-D4's structures, which a learned potential proposed, and with B3LYP-D4's vibrations. Any CCSD(T) is Psi4 1.11's DLPNO, with MP2's correction to the basis limit and ωB97M-V's solvation. The separate reactants are the cluster alone, and the etchant with its waters, each at 1 mol/L but for water, which is pure.", "Against eight measured equilibria, ωB97M-V's net reactions are 28 kJ/mol (109%) too favourable for the four in which HF replaces a borate's OH, and 6 (47%) off on average for the rest."], "members": [{"member": "SiH₃–SiH₃", "ωB97M-V": -502.7, "PBE0-D3(BJ)": -475.6, "r²SCAN-D4": -489.2, "LC-ωPBE-D3(BJ)": -490.9, "CCSD(T)": -512.1, "ωB97M-V in C-PCM": -504.9}, {"member": "SiH₃–GeH₃", "ωB97M-V": -427.3, "PBE0-D3(BJ)": -405.8, "r²SCAN-D4": -416.5, "LC-ωPBE-D3(BJ)": -420.4, "CCSD(T)": -434.1, "ωB97M-V in C-PCM": -424.4}, {"member": "GeH₃–SiH₃", "ωB97M-V": -427.3, "PBE0-D3(BJ)": -405.8, "r²SCAN-D4": -416.5, "LC-ωPBE-D3(BJ)": -420.4, "CCSD(T)": -434.1, "ωB97M-V in C-PCM": -424.4}, {"member": "GeH₃–GeH₃", "ωB97M-V": -346.6, "PBE0-D3(BJ)": -330.4, "r²SCAN-D4": -339.3, "LC-ωPBE-D3(BJ)": -344.6, "CCSD(T)": -353.3, "ωB97M-V in C-PCM": -341.0}, {"member": "SiH₃–SnH₃", "ωB97M-V": -420.9, "PBE0-D3(BJ)": -398.8, "r²SCAN-D4": -412.9, "LC-ωPBE-D3(BJ)": -415.6, "CCSD(T)": -433.1, "ωB97M-V in C-PCM": -414.0}, {"member": "GeH₃–SnH₃", "ωB97M-V": -330.3, "PBE0-D3(BJ)": -314.0, "r²SCAN-D4": -325.9, "LC-ωPBE-D3(BJ)": -330.4, "CCSD(T)": -341.9, "ωB97M-V in C-PCM": -322.1}], "agreement": {"margin": 4.0, "all methods": {"on_each_member's_sign": {"agree": 6, "disagree": 0}, "on_each_pair's_order": {"agree": 12, "disagree": 0, "too_close_to_tell": 3}}, "PBE0-D3(BJ) against ωB97M-V": {"on_each_member's_sign": {"agree": 6, "disagree": 0}, "on_each_pair's_order": {"agree": 14, "disagree": 0, "too_close_to_tell": 1}, "mean_difference": 20.8, "mean_absolute_difference_as_percent_of_the_mean_size": 5.1, "mean_absolute_difference_in_changes_between_members_as_percent_of_their_mean_size": 6.5}, "r²SCAN-D4 against ωB97M-V": {"on_each_member's_sign": {"agree": 6, "disagree": 0}, "on_each_pair's_order": {"agree": 12, "disagree": 0, "too_close_to_tell": 3}, "mean_difference": 9.13, "mean_absolute_difference_as_percent_of_the_mean_size": 2.2, "mean_absolute_difference_in_changes_between_members_as_percent_of_their_mean_size": 5.3}, "LC-ωPBE-D3(BJ) against ωB97M-V": {"on_each_member's_sign": {"agree": 6, "disagree": 0}, "on_each_pair's_order": {"agree": 14, "disagree": 0, "too_close_to_tell": 1}, "mean_difference": 5.47, "mean_absolute_difference_as_percent_of_the_mean_size": 1.3, "mean_absolute_difference_in_changes_between_members_as_percent_of_their_mean_size": 6.8}, "CCSD(T) against ωB97M-V": {"on_each_member's_sign": {"agree": 6, "disagree": 0}, "on_each_pair's_order": {"agree": 12, "disagree": 0, "too_close_to_tell": 3}, "mean_difference": -8.92, "mean_absolute_difference_as_percent_of_the_mean_size": 2.2, "mean_absolute_difference_in_changes_between_members_as_percent_of_their_mean_size": 4.0}, "ωB97M-V in C-PCM against ωB97M-V": {"on_each_member's_sign": {"agree": 6, "disagree": 0}, "on_each_pair's_order": {"agree": 14, "disagree": 0, "too_close_to_tell": 1}, "mean_difference": 4.05, "mean_absolute_difference_as_percent_of_the_mean_size": 1.2, "mean_absolute_difference_in_changes_between_members_as_percent_of_their_mean_size": 6.0}}}]}